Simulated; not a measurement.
{"formula": "Y3Cu2", "space_group": "Cmmm", "property": "surface energy and work function", "of": {"face": "(0 1 0)", "termination": "half a plane of Y, with Y at 2.09 Å and Cu at 2.88 Å beneath it as cut"}, "method": {"name": "r²SCAN on a slab", "program": "dft", "known_error": "In our r²SCAN tests, work functions were 0.2 eV too low on average and up to 0.7 (37 faces of 16 crystals), and five elements' mean surface energies within 21% of measurement; compounds' are untested."}, "notes": ["The surface stress is rough: in our test on one face of a metal, it went from 0.8 to 1.9 N/m with the mesh and the thickness.", "The cut leaves half of one plane on each side, and a face that ends in a whole plane can have very different values.", "The cut breaks 23.4 Y–Y (3.61 Å) and 5.8 Y–Cu (2.87 Å) bonds per nm², for the two new faces together.", "The slab is bare and stoichiometric. A learned potential (PET-OMat) chose its cut and starting positions, from which r²SCAN relaxed it. A reconstruction may have been missed, and no other thickness was tried."], "caution": "The crystal's structure or ground state is in some doubt; see the notes after the results.", "structure": {"cell": {"a": 4.478, "b": 14.12, "c": 3.825}, "sites": [["Y", "2a", 0, 0, 0], ["Y", "4j", 0, 0.3521, 0.5], ["Cu", "4i", 0, 0.2036, 0]], "relaxed_in": "r²SCAN", "starting_structure": "a calculated one from the Alexandria database", "slab": {"atoms": 20, "thickness_A": 14.1, "surface_cell": {"a": 3.82, "b": 8.96, "gamma": 90.0}}}, "values": {"surface_energy_J_per_m2": 1.18, "work_function_eV": 2.89, "tensile_surface_stress_averaged_over_directions_N_per_m": 1.1, "outer_atoms_move_out_from_slab_middle_A": {"Y": -0.16}}, "ground_state": {"method": "r²SCAN", "program": "dft", "energy_above_hull_meV_per_atom": 36, "magnetic_order": "none"}, "notes_on_the_results": {"notes": ["Another cut of this face gives 0.98 J/m², as the mean of its two sides.", "The remaining notes are on the crystal's structure and ground state.", "Learned potentials relaxed some other structures of this formula and put them higher, and DFT didn't calculate them, so one may still be lower."]}, "run_times": {"this_property": ["The learned potential PET-OMat, first guess at the structure, which DFT may not use (5 atoms): 12 s on 4 vCPUs (Intel Xeon).", "The learned potential PET-OMat, screening and relaxations of candidate slabs, 3 runs (at most 112 atoms): from 36 s (1 face) to 2.5 min (13 faces) on 16 vCPUs (AMD EPYC), summing to 3.7 min.", "r²SCAN relaxation in a fixed cell, 5 runs (cell with vacuum): from 12 s (10 atoms, 90 k-points, 4 steps) to 76 s (20 atoms, 50 k-points, 4 steps) on 16 vCPUs, summing to 3.4 min.", "r²SCAN single point, 4 runs: from 60 s (5 atoms, 1,768 k-points) to 77 s (10 atoms, 195 k-points, cell with vacuum) on 4 vCPUs (Intel Xeon), summing to 4.3 min.", "r²SCAN single point, 6 runs: from 10 s (10 atoms, 884 k-points) to 90 s (20 atoms, 104 k-points, cell with vacuum) on 16 vCPUs, summing to 5.3 min.", "Together these used 3.6 vCPU-hours.", "These runs were for 5 cuts of its faces together."]}}